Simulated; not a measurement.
{"formula": "Zr8C2N3", "space_group": "C2/m", "property": "relaxed structure and formation energy", "method": {"name": "r²SCAN", "program": "dft", "known_error": "On compounds other than oxides and halides in our tests, it missed measured formation enthalpies by 0.06 eV per atom and volumes by 1.6% on average. Its competing phases and elements may have used any of our builds. Put on one zero, their energies agreed within 0.13 meV per atom in nine of ten, but about one magnetic run in fifty ended in another state."}, "notes": ["A learned potential took the relaxation's first steps, and DFT finished it. No distortion of lower symmetry was looked for, except any that an order of spins or orbitals brings, so the crystal may be unstable against one.", "The hull is built from a list of measured and predicted phases of these elements, in the same method. Most of those were relaxed by a learned potential and then loosely by DFT, which in a few left the potential's cell as it was.", "In our tests the cohesive energies of 22 transition metals missed by 0.4 eV per atom on average, and a compound carries its elements' errors in proportion.", "The states at the Fermi level are averaged over about 0.1 eV.", "A label such as Zr1 counts that element's sites, in the structure's order.", "The formation energy is relative to ω-Zr (lower in r²SCAN than its usual form), graphite and N₂ molecules.", "Our list of phases has no other structure of this formula, so none was compared."], "values": {"formation_energy_eV_per_atom": -1.21, "energy_above_hull_meV_per_atom": 97, "cohesive_energy_eV_per_atom": 6.99, "band_gap_eV": 0.0, "states_at_fermi_level_per_eV_per_atom": 0.48, "unenhanced_sommerfeld_coefficient_mJ_per_K2_per_mol_of_atoms": 1.13, "density_g_per_cm3": 6.64, "volume_Å3_per_atom": 15.31, "magnetic_order": "none", "dimensions_of_bonding": 3, "is_polar": false, "nearest_neighbours_Å": {"Zr–N": 2.22, "Zr–C": 2.28}, "neighbours": {"Zr1": "3 N (1 at 2.22 and 2 at 2.27 Å), 1 C at 2.37 Å and 12 Zr at 3.14 to 3.48 Å", "Zr2": "2 N at 2.27 Å, 1 C at 2.28 Å and 12 Zr at 3.11 to 3.48 Å", "Zr3": "2 C at 2.28 and 2.34 Å, 2 N at 2.31 and 2.36 Å and 12 Zr at 3.19 to 3.37 Å", "C": "6 Zr (3 at 2.28, 2 at 2.34 and 1 at 2.37 Å)", "N1": "6 Zr (2 at 2.22 and 4 at 2.31 Å)", "N2": "6 Zr (4 at 2.27 and 2 at 2.36 Å)"}, "lowest_mixture_of_other_formulas": [{"formula": "Zr3CN", "space_group": "C2/m", "share_of_atoms": 0.769, "formation_energy_eV_per_atom": -1.285, "structure_is_from": "our own calculations"}, {"formula": "Zr2N", "space_group": "P4_2/mnm", "share_of_atoms": 0.231, "formation_energy_eV_per_atom": -1.38, "structure_is_from": "the Materials Project"}], "energy_above_that_mixture_meV_per_atom": 97}, "structure": {"cell": {"a": 10.746, "b": 6.576, "c": 5.634, "beta": 91.41}, "sites": [["Zr", "4i", 0.1145, 0, 0.6781], ["Zr", "4i", 0.3803, 0, 0.3384], ["Zr", "8j", 0.1292, 0.2438, 0.1666], ["C", "4i", 0.2595, 0, 1.0009], ["N", "2a", 0, 0, 0], ["N", "4h", 0, 0.2491, 0.5]], "relaxed_in": "r²SCAN", "before_relaxation": {"source": "a calculated one from the Alexandria database", "space_group": "C2/m", "cell": {"a": 10.774, "b": 6.613, "c": 5.656, "beta": 91.36}, "sites": [["Zr", "4i", 0.1148, 0, 0.6772], ["Zr", "4i", 0.3796, 0, 0.3372], ["Zr", "8j", 0.1294, 0.2434, 0.1672], ["C", "4i", 0.2597, 0, 0.9993], ["N", "2a", 0, 0, 0], ["N", "4h", 0, 0.2499, 0.5]]}}, "notes_on_the_results": {"notes": ["Through its 1 C and 3 N, Zr1 shares edges with 5 Zr, and corners with 10 Zr (Zr–N/C–Zr 91 to 180°). Through its 1 C and 2 N, Zr2 shares an edge with 1 Zr, and corners with 13 Zr (Zr–N/C–Zr 90 to 177°). Through its 2 C and 2 N, Zr3 shares edges with 4 Zr, and corners with 12 Zr (Zr–N/C–Zr 90 to 180°).", "No lower state came from starting with parallel or opposed spins. The first, coarse run had moments, which died in the relaxation."]}, "run_times": {"relaxation_and_ground_state": ["The learned potential PET-MAD, first guess at the structure, which DFT may not use (13 atoms): 12 s on 4 vCPUs (Intel Xeon).", "r²SCAN single point, 10 runs (13 atoms): from 9 s (180 k-points, light settings) to 98 s (180 k-points, spin-polarised, light settings) on 4 vCPUs, summing to 5.4 min.", "r²SCAN single point (26 atoms, 96 k-points, spin-polarised, light settings): 23 s on 16 vCPUs (AMD EPYC).", "r²SCAN single point (26 atoms, 96 k-points, spin-polarised, light settings): 3 s on one H100 GPU.", "r²SCAN relaxation (13 atoms, 192 k-points, spin-polarised, 7 steps): 18 s on 16 vCPUs (AMD EPYC).", "r²SCAN relaxation (13 atoms, 192 k-points, spin-polarised, 7 steps): 81 s on 4 vCPUs (Intel Xeon 6975P-C).", "r²SCAN single point with band energies (13 atoms, 240 k-points, bands at 279 k-points): 20 s on 16 vCPUs (AMD EPYC).", "Together these used 44 vCPU-minutes and 3 s of an H100."]}}